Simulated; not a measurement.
{"formula": "AgPd2AuF8", "space_group": "P-1", "property": "electronic permittivity and Born charges", "method": {"name": "HSE06 perturbation theory, with the ions held, on the structure from r²SCAN+rVV10, in its magnetic order", "program": "dft", "known_error": "In our tests of HSE06 on 15 magnetic insulators, beside four in which it gave no value or didn't finish, the electronic permittivity was typically 6% from the measured one, and no crystal's mean error was much over 10%, except in two compounds of Eu, whose values were 20 and 51% too high, but no tested crystal was made of layers or chains or had a moment on a 4d or 5d metal."}, "notes": ["The indices and the reflectance, at normal incidence, hold well below the gap and above the vibrations, and the polarisability is by Clausius and Mossotti's relation. A single permittivity is a mean over directions, and the single index and the reflectance follow from the mean electronic permittivity. The principal indices are listed lowest first, and the birefringence is their spread.", "Tensors have x along a and y in the plane of a and b, and a Born tensor is that of the atom at its site's listed position, with a row for each direction of the field. An element's sites are numbered in the structure's order.", "The structure's stability wasn't tested in HSE06.", "The remaining notes are on the crystal's structure and ground state.", "Without a U, the gap in r²SCAN+rVV10 of a compound with moments on an open d shell can be several times too narrow.", "With spin–orbit coupling a gap in r²SCAN+rVV10 is usually too narrow, so it needn't be nearer the real one than the gap without.", "r²SCAN+rVV10 can choose the wrong magnetic order, or give one to a crystal that really has none."], "caution": "Some of these results are doubtful; see the notes after them.", "structure": {"cell": {"a": 4.093, "b": 4.944, "c": 8.215, "alpha": 87.7, "beta": 86.74, "gamma": 87.42}, "sites": [["Ag", "1a", 0, 0, 0], ["Pd", "2i", 0.4899, 0.5046, 0.2475], ["Au", "1b", 0, 0, 0.5], ["F", "2i", 0.1062, 0.7548, 0.2968], ["F", "2i", 0.1252, 0.7338, 0.8032], ["F", "2i", 0.3895, 0.2615, 0.4411], ["F", "2i", 0.4124, 0.2512, 0.9407]], "relaxed_in": "r²SCAN+rVV10", "starting_structure": "a calculated one from the Alexandria database"}, "values": {"electronic_permittivity": 4.59, "refractive_index": 2.14, "principal_refractive_indices": [1.676, 2.298, 2.383], "birefringence": 0.707, "reflectance_below_the_gap": 0.132, "electronic_polarisability_Å3_per_formula_unit": 21.5, "electronic_permittivity_tensor": [[4.16, 0.11, -1.41], [0.11, 5.28, 0.24], [-1.41, 0.24, 4.33]], "born_charges_e": [{"site": "Ag", "mean": 2.58, "tensor": [[2.53, 0.18, -0.32], [0.71, 2.91, 0.65], [-0.61, 0.26, 2.31]]}, {"site": "Pd", "mean": 1.93, "tensor": [[1.8, -0.48, -0.44], [-0.75, 2.08, -0.73], [-0.43, -0.44, 1.92]]}, {"site": "Au", "mean": 2.68, "tensor": [[2.53, 0.33, -0.99], [0.55, 2.62, 0.63], [-0.7, 0.32, 2.9]]}, {"site": "F1", "mean": -1.18, "tensor": [[-1.13, 0.7, 0.34], [0.59, -1.23, -0.51], [0.35, -0.68, -1.17]]}, {"site": "F2", "mean": -1.1, "tensor": [[-1.03, 0.51, 0.17], [0.54, -1.28, -0.61], [0.15, -0.42, -1.0]]}, {"site": "F3", "mean": -1.23, "tensor": [[-1.11, -0.62, 0.58], [-0.44, -1.15, 0.55], [0.32, 0.73, -1.42]]}, {"site": "F4", "mean": -1.06, "tensor": [[-1.05, -0.36, 0.01], [-0.58, -1.18, 0.66], [0.27, 0.52, -0.93]]}]}, "ground_state": {"method": "r²SCAN+rVV10", "program": "dft", "energy_above_hull_meV_per_atom": 106, "magnetic_order": "antiferromagnetic"}, "notes_on_the_results": {"notes": ["Light that passes straight through the layers has indices of 2.294 and 2.383, which differ by 0.089.", "Where the gap without exact exchange is narrow or closed, as it is here, HSE06's electronic permittivity can be far off.", "Spin–orbit coupling closes the gap in r²SCAN+rVV10, so these values, which leave it out, may be far off."]}, "run_times": {"this_property": ["HSE06 single point (24 atoms, 32 k-points, spin-polarised): 96 s on 16 vCPUs (Intel Xeon).", "HSE06 DFPT permittivity and Born charges with their ground state (24 atoms, 32 k-points, spin-polarised): 1.9 h on 32 vCPUs (Intel Xeon).", "Together these used 60 vCPU-hours."]}}